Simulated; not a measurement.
{"series": "exchange with a surface group, as the face changes (reaction: Ga(CH₃)₃(g) + H* → Ga(CH₃)₂* + CH₄(g); crystal: AlN; cover of the other sites: H)", "what_changes": "the face", "about": "These values are gathered from the members' own records, and the series may have further members that aren't given here. A pair of members is compared in the methods that have both. The methods disagree on it if two put it in opposite orders, each by more than any stated margin, and it's otherwise too close to tell if one is within that margin. Signs are counted likewise. A percentage is null where the mean size is within the margin. Agreement between methods doesn't show that they're right.", "quantities": [{"quantity": "the barrier from the lowest earlier minimum on the surface to the saddle, in eV", "methods_and_checks": ["Plane-wave PAW DFT on slabs in the DFT code, with no zero-point terms. A learned potential proposed the structures, r²SCAN+rVV10 converged them, and any other method is a single point on those. This sort of step hasn't been checked against measurements. Where 17 of our saddles' energies from the gas were set against experiments, mostly for small molecules on silicon and metals, r²SCAN+rVV10 was off by 0.38 eV on average (70% of their mean size), and too low in 16. On the same structures the error was 0.30 eV (55%) in rev-vdW-DF2, 0.28 eV (51%) in RPBE. RPBE has no dispersion term, so can put a state that dispersion binds, as it does a large adsorbed molecule, far too high. The methods' agreement is therefore also counted without it."], "members": [{"member": "(000-1), at a surface N atom, with one top atom in four uncovered", "note": "Its own record lists a doubt.", "r²SCAN+rVV10": 1.43, "HSE06-D3(BJ)": 1.51, "rev-vdW-DF2": 1.33, "RPBE": 1.33, "ωB97M-V": 1.62}, {"member": "(0001), at a surface Al atom, with one top atom in four uncovered", "note": "Other bonds changed too, so its value isn't this step's."}, {"member": "(0001)-2×2 with N adatoms, at a surface N adatom", "note": "Its own record lists a doubt.", "r²SCAN+rVV10": 1.53, "HSE06-D3(BJ)": 1.59, "rev-vdW-DF2": 1.48, "RPBE": 1.49, "ωB97M-V": 1.66}], "agreement": {"margin": 0.03, "all methods but RPBE": {"on_each_member's_sign": {"agree": 2, "disagree": 0}, "on_each_pair's_order": {"agree": 1, "disagree": 0}}, "all methods": {"on_each_member's_sign": {"agree": 2, "disagree": 0}, "on_each_pair's_order": {"agree": 1, "disagree": 0}}, "HSE06-D3(BJ) against r²SCAN+rVV10": {"on_each_member's_sign": {"agree": 2, "disagree": 0}, "on_each_pair's_order": {"agree": 1, "disagree": 0}, "mean_difference": 0.07, "mean_absolute_difference_as_percent_of_the_mean_size": 4.7, "mean_absolute_difference_in_changes_between_members_as_percent_of_their_mean_size": 20.0}, "rev-vdW-DF2 against r²SCAN+rVV10": {"on_each_member's_sign": {"agree": 2, "disagree": 0}, "on_each_pair's_order": {"agree": 1, "disagree": 0}, "mean_difference": -0.075, "mean_absolute_difference_as_percent_of_the_mean_size": 5.1, "mean_absolute_difference_in_changes_between_members_as_percent_of_their_mean_size": 50.0}, "ωB97M-V against r²SCAN+rVV10": {"on_each_member's_sign": {"agree": 2, "disagree": 0}, "on_each_pair's_order": {"agree": 1, "disagree": 0}, "mean_difference": 0.16, "mean_absolute_difference_as_percent_of_the_mean_size": 10.8, "mean_absolute_difference_in_changes_between_members_as_percent_of_their_mean_size": 60.0}, "RPBE against r²SCAN+rVV10": {"on_each_member's_sign": {"agree": 2, "disagree": 0}, "on_each_pair's_order": {"agree": 1, "disagree": 0}, "mean_difference": -0.07, "mean_absolute_difference_as_percent_of_the_mean_size": 4.7, "mean_absolute_difference_in_changes_between_members_as_percent_of_their_mean_size": 60.0}}}, {"quantity": "the largest rise on the whole way from the reactants to the products, any desorption included, in eV", "methods_and_checks": ["Plane-wave PAW DFT on slabs in the DFT code, with no zero-point terms. A learned potential proposed the structures, r²SCAN+rVV10 converged them, and any other method is a single point on those. This sort of step hasn't been checked against measurements. Where 17 of our saddles' energies from the gas were set against experiments, mostly for small molecules on silicon and metals, r²SCAN+rVV10 was off by 0.38 eV on average (70% of their mean size), and too low in 16. On the same structures the error was 0.30 eV (55%) in rev-vdW-DF2, 0.28 eV (51%) in RPBE. RPBE has no dispersion term, so can put a state that dispersion binds, as it does a large adsorbed molecule, far too high. The methods' agreement is therefore also counted without it."], "members": [{"member": "(000-1), at a surface N atom, with one top atom in four uncovered", "note": "Its own record lists a doubt.", "r²SCAN+rVV10": 1.43, "HSE06-D3(BJ)": 1.51, "rev-vdW-DF2": 1.33, "RPBE": 1.33, "ωB97M-V": 1.62}, {"member": "(0001), at a surface Al atom, with one top atom in four uncovered", "note": "Other bonds changed too, so its value isn't this step's."}, {"member": "(0001)-2×2 with N adatoms, at a surface N adatom", "note": "Its own record lists a doubt.", "r²SCAN+rVV10": 1.53, "HSE06-D3(BJ)": 1.59, "rev-vdW-DF2": 1.48, "RPBE": 1.49, "ωB97M-V": 1.66}], "agreement": {"margin": 0.03, "all methods but RPBE": {"on_each_member's_sign": {"agree": 2, "disagree": 0}, "on_each_pair's_order": {"agree": 1, "disagree": 0}}, "all methods": {"on_each_member's_sign": {"agree": 2, "disagree": 0}, "on_each_pair's_order": {"agree": 1, "disagree": 0}}, "HSE06-D3(BJ) against r²SCAN+rVV10": {"on_each_member's_sign": {"agree": 2, "disagree": 0}, "on_each_pair's_order": {"agree": 1, "disagree": 0}, "mean_difference": 0.07, "mean_absolute_difference_as_percent_of_the_mean_size": 4.7, "mean_absolute_difference_in_changes_between_members_as_percent_of_their_mean_size": 20.0}, "rev-vdW-DF2 against r²SCAN+rVV10": {"on_each_member's_sign": {"agree": 2, "disagree": 0}, "on_each_pair's_order": {"agree": 1, "disagree": 0}, "mean_difference": -0.075, "mean_absolute_difference_as_percent_of_the_mean_size": 5.1, "mean_absolute_difference_in_changes_between_members_as_percent_of_their_mean_size": 50.0}, "ωB97M-V against r²SCAN+rVV10": {"on_each_member's_sign": {"agree": 2, "disagree": 0}, "on_each_pair's_order": {"agree": 1, "disagree": 0}, "mean_difference": 0.16, "mean_absolute_difference_as_percent_of_the_mean_size": 10.8, "mean_absolute_difference_in_changes_between_members_as_percent_of_their_mean_size": 60.0}, "RPBE against r²SCAN+rVV10": {"on_each_member's_sign": {"agree": 2, "disagree": 0}, "on_each_pair's_order": {"agree": 1, "disagree": 0}, "mean_difference": -0.07, "mean_absolute_difference_as_percent_of_the_mean_size": 4.7, "mean_absolute_difference_in_changes_between_members_as_percent_of_their_mean_size": 60.0}}}, {"quantity": "the saddle's energy from the gas, in eV", "methods_and_checks": ["Plane-wave PAW DFT on slabs in the DFT code, with no zero-point terms. A learned potential proposed the structures, r²SCAN+rVV10 converged them, and any other method is a single point on those. This sort of step hasn't been checked against measurements. Where 17 of our saddles' energies from the gas were set against experiments, mostly for small molecules on silicon and metals, r²SCAN+rVV10 was off by 0.38 eV on average (70% of their mean size), and too low in 16. On the same structures the error was 0.30 eV (55%) in rev-vdW-DF2, 0.28 eV (51%) in RPBE. RPBE has no dispersion term, so can put a state that dispersion binds, as it does a large adsorbed molecule, far too high. The methods' agreement is therefore also counted without it."], "members": [{"member": "(000-1), at a surface N atom, with one top atom in four uncovered", "note": "Its own record lists a doubt.", "r²SCAN+rVV10": -0.29, "HSE06-D3(BJ)": -0.41, "rev-vdW-DF2": -0.17, "RPBE": 0.94, "ωB97M-V": -0.15}, {"member": "(0001), at a surface Al atom, with one top atom in four uncovered", "note": "Its own record lists a doubt.", "r²SCAN+rVV10": 0.91, "HSE06-D3(BJ)": 0.93, "rev-vdW-DF2": 1.1, "RPBE": 2.12}, {"member": "(0001)-2×2 with N adatoms, at a surface N adatom", "note": "Its own record lists a doubt.", "r²SCAN+rVV10": 0.48, "HSE06-D3(BJ)": 0.39, "rev-vdW-DF2": 0.59, "RPBE": 1.45, "ωB97M-V": 0.63}], "agreement": {"margin": 0.03, "all methods but RPBE": {"on_each_member's_sign": {"agree": 3, "disagree": 0}, "on_each_pair's_order": {"agree": 3, "disagree": 0}}, "all methods": {"on_each_member's_sign": {"agree": 2, "disagree": 1}, "on_each_pair's_order": {"agree": 3, "disagree": 0}}, "HSE06-D3(BJ) against r²SCAN+rVV10": {"on_each_member's_sign": {"agree": 3, "disagree": 0}, "on_each_pair's_order": {"agree": 3, "disagree": 0}, "mean_difference": -0.0633, "mean_absolute_difference_as_percent_of_the_mean_size": 13.7, "mean_absolute_difference_in_changes_between_members_as_percent_of_their_mean_size": 11.7}, "rev-vdW-DF2 against r²SCAN+rVV10": {"on_each_member's_sign": {"agree": 3, "disagree": 0}, "on_each_pair's_order": {"agree": 3, "disagree": 0}, "mean_difference": 0.14, "mean_absolute_difference_as_percent_of_the_mean_size": 25.0, "mean_absolute_difference_in_changes_between_members_as_percent_of_their_mean_size": 6.7}, "ωB97M-V against r²SCAN+rVV10": {"on_each_member's_sign": {"agree": 2, "disagree": 0}, "on_each_pair's_order": {"agree": 1, "disagree": 0}, "mean_difference": 0.145, "mean_absolute_difference_as_percent_of_the_mean_size": 37.7, "mean_absolute_difference_in_changes_between_members_as_percent_of_their_mean_size": 1.3}, "RPBE against r²SCAN+rVV10": {"on_each_member's_sign": {"agree": 2, "disagree": 1}, "on_each_pair's_order": {"agree": 3, "disagree": 0}, "mean_difference": 1.14, "mean_absolute_difference_as_percent_of_the_mean_size": 203.0, "mean_absolute_difference_in_changes_between_members_as_percent_of_their_mean_size": 21.7}}}, {"quantity": "the adsorption energy, in eV", "methods_and_checks": ["Plane-wave PAW DFT on slabs in the DFT code, with no zero-point terms. A learned potential proposed the structures, r²SCAN+rVV10 converged them, and any other method is a single point on those. This sort of step hasn't been checked against measurements. Where 17 of our saddles' energies from the gas were set against experiments, mostly for small molecules on silicon and metals, r²SCAN+rVV10 was off by 0.38 eV on average (70% of their mean size), and too low in 16. On the same structures the error was 0.30 eV (55%) in rev-vdW-DF2, 0.28 eV (51%) in RPBE. RPBE has no dispersion term, so can put a state that dispersion binds, as it does a large adsorbed molecule, far too high. The methods' agreement is therefore also counted without it."], "members": [{"member": "(000-1), at a surface N atom, with one top atom in four uncovered", "note": "Its own record lists a doubt.", "r²SCAN+rVV10": -1.73, "HSE06-D3(BJ)": -1.92, "rev-vdW-DF2": -1.5, "RPBE": -0.39, "ωB97M-V": -1.77}, {"member": "(0001)-2×2 with N adatoms, at a surface N adatom", "note": "Its own record lists a doubt.", "r²SCAN+rVV10": -1.05, "HSE06-D3(BJ)": -1.2, "rev-vdW-DF2": -0.89, "RPBE": -0.04, "ωB97M-V": -1.03}], "agreement": {"margin": 0.03, "all methods but RPBE": {"on_each_member's_sign": {"agree": 2, "disagree": 0}, "on_each_pair's_order": {"agree": 1, "disagree": 0}}, "all methods": {"on_each_member's_sign": {"agree": 2, "disagree": 0}, "on_each_pair's_order": {"agree": 1, "disagree": 0}}, "HSE06-D3(BJ) against r²SCAN+rVV10": {"on_each_member's_sign": {"agree": 2, "disagree": 0}, "on_each_pair's_order": {"agree": 1, "disagree": 0}, "mean_difference": -0.17, "mean_absolute_difference_as_percent_of_the_mean_size": 12.2, "mean_absolute_difference_in_changes_between_members_as_percent_of_their_mean_size": 5.9}, "rev-vdW-DF2 against r²SCAN+rVV10": {"on_each_member's_sign": {"agree": 2, "disagree": 0}, "on_each_pair's_order": {"agree": 1, "disagree": 0}, "mean_difference": 0.195, "mean_absolute_difference_as_percent_of_the_mean_size": 14.0, "mean_absolute_difference_in_changes_between_members_as_percent_of_their_mean_size": 10.3}, "ωB97M-V against r²SCAN+rVV10": {"on_each_member's_sign": {"agree": 2, "disagree": 0}, "on_each_pair's_order": {"agree": 1, "disagree": 0}, "mean_difference": -0.01, "mean_absolute_difference_as_percent_of_the_mean_size": 2.2, "mean_absolute_difference_in_changes_between_members_as_percent_of_their_mean_size": 8.8}, "RPBE against r²SCAN+rVV10": {"on_each_member's_sign": {"agree": 2, "disagree": 0}, "on_each_pair's_order": {"agree": 1, "disagree": 0}, "mean_difference": 1.17, "mean_absolute_difference_as_percent_of_the_mean_size": 84.5, "mean_absolute_difference_in_changes_between_members_as_percent_of_their_mean_size": 48.5}}}, {"quantity": "the reaction energy, in eV", "methods_and_checks": ["Plane-wave PAW DFT on slabs in the DFT code, with no zero-point terms. A learned potential proposed the structures, r²SCAN+rVV10 converged them, and any other method is a single point on those. This sort of step hasn't been checked against measurements. Where 17 of our saddles' energies from the gas were set against experiments, mostly for small molecules on silicon and metals, r²SCAN+rVV10 was off by 0.38 eV on average (70% of their mean size), and too low in 16. On the same structures the error was 0.30 eV (55%) in rev-vdW-DF2, 0.28 eV (51%) in RPBE. RPBE has no dispersion term, so can put a state that dispersion binds, as it does a large adsorbed molecule, far too high. The methods' agreement is therefore also counted without it."], "members": [{"member": "(000-1), at a surface N atom, with one top atom in four uncovered", "note": "Its own record lists a doubt.", "r²SCAN+rVV10": -1.02, "HSE06-D3(BJ)": -1.17, "rev-vdW-DF2": -0.93, "RPBE": -0.29, "ωB97M-V": -1.03}, {"member": "(0001), at a surface Al atom, with one top atom in four uncovered", "note": "Other bonds changed too, so its value isn't this step's."}, {"member": "(0001)-2×2 with N adatoms, at a surface N adatom", "note": "Its own record lists a doubt.", "r²SCAN+rVV10": -0.93, "HSE06-D3(BJ)": -1.04, "rev-vdW-DF2": -0.89, "RPBE": -0.53, "ωB97M-V": -0.94}], "agreement": {"margin": 0.03, "all methods but RPBE": {"on_each_member's_sign": {"agree": 2, "disagree": 0}, "on_each_pair's_order": {"agree": 1, "disagree": 0}}, "all methods": {"on_each_member's_sign": {"agree": 2, "disagree": 0}, "on_each_pair's_order": {"agree": 0, "disagree": 1}}, "HSE06-D3(BJ) against r²SCAN+rVV10": {"on_each_member's_sign": {"agree": 2, "disagree": 0}, "on_each_pair's_order": {"agree": 1, "disagree": 0}, "mean_difference": -0.13, "mean_absolute_difference_as_percent_of_the_mean_size": 13.3, "mean_absolute_difference_in_changes_between_members_as_percent_of_their_mean_size": 44.4}, "rev-vdW-DF2 against r²SCAN+rVV10": {"on_each_member's_sign": {"agree": 2, "disagree": 0}, "on_each_pair's_order": {"agree": 1, "disagree": 0}, "mean_difference": 0.065, "mean_absolute_difference_as_percent_of_the_mean_size": 6.7, "mean_absolute_difference_in_changes_between_members_as_percent_of_their_mean_size": 55.6}, "ωB97M-V against r²SCAN+rVV10": {"on_each_member's_sign": {"agree": 2, "disagree": 0}, "on_each_pair's_order": {"agree": 1, "disagree": 0}, "mean_difference": -0.01, "mean_absolute_difference_as_percent_of_the_mean_size": 1.0, "mean_absolute_difference_in_changes_between_members_as_percent_of_their_mean_size": 0.0}, "RPBE against r²SCAN+rVV10": {"on_each_member's_sign": {"agree": 2, "disagree": 0}, "on_each_pair's_order": {"agree": 0, "disagree": 1}, "mean_difference": 0.565, "mean_absolute_difference_as_percent_of_the_mean_size": 57.9, "mean_absolute_difference_in_changes_between_members_as_percent_of_their_mean_size": 366.7}}}]}